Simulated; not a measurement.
{"formula": "Sc2CrSbO8", "space_group": "Cmmm", "property": "magnetic ordering temperature, exchange couplings and magnons", "method": {"name": "r²SCAN+U (U = 1 eV on Cr) fit to collinear orders' energies, with a classical Monte Carlo", "program": "The DFT code and UppASD 6.0.2", "known_error": "On oxides and fluorides with a U it was mostly too low, and came within a quarter of the measured ordering temperature for 7 of 9 in our first test but only 1 of 11 in a second, where it gave 0.1 to 2 times the measured one, and it was far too high for a ferromagnetic iodide."}, "notes": ["These values belong to the calculated collinear order, which may well not be the real one, and another order would have others.", "The couplings are from the energies of collinear orders, with the relaxed crystal held. 10 runs were made, in cells of up to 24 atoms. The k-meshes have 72 points.", "The model leaves out anisotropy, which can hold a collinear order against a small gain.", "The Curie–Weiss temperature is much rougher than an ordering temperature, and can have the wrong sign where couplings compete.", "A coupling's neighbours are the number of such pairs that an atom of its first site has, on average.", "With the same couplings, quantum spins S would have mean-field and Curie–Weiss temperatures (S + 1)/S times as large as these classical ones.", "With a U the couplings and magnons may still be too strong. Classical spins order too low, which can hide that in the temperature.", "The values leave out spin–orbit coupling.", "The remaining notes are on the crystal's structure and ground state.", "r²SCAN+U can choose the wrong magnetic order, or give one to a crystal that really has none."], "caution": "The crystal's structure or ground state is in some doubt; see the notes after the results.", "structure": {"cell": {"a": 6.514, "b": 6.727, "c": 6.159}, "sites": [["Sc", "4k", 0, 0, 0.2486], ["Cr", "2b", 0.5, 0, 0], ["Sb", "2c", 0.5, 0, 0.5], ["O", "4g", 0.2269, 0, 0], ["O", "4h", 0.2017, 0, 0.5], ["O", "8n", 0, 0.3141, 0.2423]], "relaxed_in": "r²SCAN+U (U = 1 eV on Cr)", "starting_structure": "a calculated one from the Alexandria database"}, "values": {"curie_temperature_K": null, "mean_field_temperature_K": null, "curie_weiss_temperature_K": 2.9, "model_keeps_the_order": false, "magnon_bandwidth_meV": null, "mean_spins_with_what_they_induce_μB": {"Cr": 1.0}, "chief_couplings": [{"pair": "Cr–Cr", "distance_Å": 4.68, "neighbours": 4, "J_meV": 0.31}, {"pair": "Cr–Cr", "distance_Å": 6.16, "neighbours": 2, "J_meV": -0.29}, {"pair": "Cr–Cr", "distance_Å": 6.51, "neighbours": 2, "J_meV": -0.11}, {"pair": "Cr–Cr", "distance_Å": 7.74, "neighbours": 8, "J_meV": 0.0}, {"pair": "Cr–Cr", "distance_Å": 8.96, "neighbours": 4, "J_meV": 0.07}]}, "ground_state": {"method": "r²SCAN+U", "program": "dft", "energy_above_hull_meV_per_atom": 99, "magnetic_order": "ferromagnetic", "kind_of_order_is_decided_in_this_method": false}, "notes_on_the_results": {"notes": ["They are fitted to E = −Σ J e·e over pairs of unit vectors, so a positive J favours parallel spins. There are 5 couplings, out to 9.0 Å, which take in those of longer bonds. The fit has no separate term for one bond within that reach. They have as many terms as there are energies, so nothing tests the fit. One of the orders lies 0.26 meV per spin below the calculated order.", "All of one atom's couplings add up to: Cr +0.74 meV.", "Cooled in UppASD, the model ends in a spiral with a period of about 11 Å, 0.35 meV per spin below this order. That gain is 48.7% of the cooled state's energy. In that state the Cr–Cr pairs at 4.68 Å that are parallel in this order have a mean cosine of +0.57, and the Cr–Cr pairs at 6.16 Å that are parallel in this order have a mean cosine of −1.00.", "In a classical Monte Carlo (UppASD) the cooled state orders at 3.2 K, against 5.6 K in mean field. Since that state isn't the collinear order that was calculated, neither of its temperatures is given as a value.", "The remaining notes are on the crystal's structure and ground state.", "The magnetic order is undecided, since the lowest states are too close to rank with confidence.", "The gap depends on the order: in r²SCAN+U and on the same k-points, another state, with opposed spins and no net moment, has a gap that is 0.09 eV wider.", "In our tests on oxides of tetravalent or pentavalent Cr, so narrow a gap in r²SCAN with a U was typically a quarter of HSE06's. So it may be several times too narrow, though the only one that we could set against measurement was too wide."]}, "run_times": {"this_property": ["r²SCAN+U single point, 10 runs (24 atoms, 72 k-points, spin-polarised): 12 to 16 s each on 16 vCPUs (AMD EPYC), summing to 2.3 min.", "UppASD, classical Heisenberg Monte Carlo temperature scan with the model's ground state (1 spin and 10 couplings per cell, supercells of some thousands of spins): 25 s on 16 vCPUs (AMD EPYC).", "Together these used 43 vCPU-minutes."]}}